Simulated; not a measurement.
{"series": "Sb in place of Te at the dislocations of CdTe", "what_changes": "the dislocation", "about": "These values are gathered from the members' own records, and the series may have further members that aren't given here. A pair of members is compared in the methods that have both. The methods disagree on it if two put it in opposite orders, each by more than any stated margin, and it's otherwise too close to tell if one is within that margin. Signs are counted likewise. A percentage is null where the mean size is within the margin. Agreement between methods doesn't show that they're right.", "quantities": [{"quantity": "the binding energy at the best place found, with the Fermi level at mid-gap unless a note says otherwise, in eV (positive for attraction)", "methods_and_checks": ["Plane-wave PAW DFT, on periodic arrays of dislocations 1 to 4 nm apart. r²SCAN relaxed the structures, and the other methods are single points. This kind of calculation missed its small check against measurements. In Si, r²SCAN binds neutral O 44% and neutral B 90% more strongly than measured, and neutral Au 53% more weakly, though measurements average over sites. A weaker check of sites, mostly against images of nitride alloys, passed with 9 of 10: in eight cases in GaN, AlN and diamond (four from one experiment) r²SCAN puts the solute on the observed side of the core, as its size alone would, and in GaN it picks the dislocation that gathers more Al, but not the one that gathers more Mg. Binding energies in other hosts, and the charge levels, are unchecked."], "members": [{"member": "30° Shockley partial (Cd core)", "note": "Its charge is −1 at the core and −1 in the perfect crystal. Its record lists doubts."}, {"member": "30° Shockley partial (Te core)", "note": "Its charge is +1 at the core and −1 in the perfect crystal. Its Fermi level is 57% of the way up the gap. Its record lists doubts.", "r²SCAN": 0.77, "HSE06": 1.02, "dielectric-dependent r²SCAN hybrid": 0.8}, {"member": "Frank partial of interstitial type (Cd core)", "note": "Its charge is +1 at the core and −1 in the perfect crystal. Its Fermi level is 65% of the way up the gap. Its record lists doubts.", "r²SCAN": 0.9, "HSE06": 1.07, "dielectric-dependent r²SCAN hybrid": 0.81}, {"member": "Frank partial of interstitial type (Te core)", "note": "Its charge is −1 at the core and −1 in the perfect crystal. Its record lists doubts.", "r²SCAN": 1.3, "HSE06": 1.32, "dielectric-dependent r²SCAN hybrid": 1.35}, {"member": "perfect screw dislocation (shuffle set)", "note": "Its charge is +1 at the core and −1 in the perfect crystal. Its record lists doubts.", "r²SCAN": 0.17, "HSE06": 0.62, "dielectric-dependent r²SCAN hybrid": 0.38}]}]}